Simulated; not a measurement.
{"formula": "ThGeSe", "space_group": "I4/mmm", "property": "surface energy and work function", "of": {"face": "(0 0 1)", "termination": "Se, with Th at 0.99 Å beneath it as cut"}, "method": {"name": "r²SCAN on a slab", "program": "dft", "known_error": "In our r²SCAN tests, work functions were 0.2 eV too low on average and up to 0.7 (37 faces of 16 crystals), and five elements' mean surface energies within 21% of measurement; compounds' are untested."}, "notes": ["The surface stress is rough: in our test on one face of a metal, it went from 0.8 to 1.9 N/m with the mesh and the thickness.", "The cut breaks 12.1 Th–Se (3.16 Å) bonds per nm², for the two new faces together.", "The slab is bare and stoichiometric. A learned potential (PET-OMat) chose its cut and starting positions, from which r²SCAN relaxed it. A reconstruction may have been missed, and no other thickness was tried.", "The values leave out spin–orbit coupling."], "values": {"surface_energy_J_per_m2": 0.41, "work_function_eV": 4.43, "tensile_surface_stress_averaged_over_directions_N_per_m": 2.3, "outer_atoms_move_out_from_slab_middle_A": {"Se": 0.07}}, "structure": {"cell": {"a": 4.064, "c": 17.623}, "sites": [["Th", "4e", 0, 0, 0.1323], ["Ge", "4c", 0, 0.5, 0], ["Se", "4e", 0, 0, 0.3117]], "relaxed_in": "r²SCAN", "starting_structure": "a calculated one from the Materials Project", "slab": {"atoms": 12, "thickness_A": 17.6, "surface_cell": {"a": 4.06, "b": 4.06, "gamma": 90.0}}}, "ground_state": {"method": "r²SCAN", "program": "dft", "energy_above_hull_meV_per_atom": 0, "magnetic_order": "none"}, "run_times": {"this_property": ["The learned potential PET-OMat, first guess at the structure, which DFT may not use (6 atoms): 10 s on 4 vCPUs (Intel Xeon).", "The learned potential PET-OMat, screening and relaxations of candidate slabs, 3 runs (at most 112 atoms): from 37 s (1 face) to 2.1 min (12 faces) on 16 vCPUs, summing to 3.5 min.", "r²SCAN relaxation in a fixed cell (12 atoms, 81 k-points, cell with vacuum, 4 steps): 21 s on 4 vCPUs (Intel Xeon 6975P-C).", "r²SCAN relaxation in a fixed cell, 4 runs (cell with vacuum): from 74 s (24 atoms, 36 k-points, 6 steps) to 2.0 min (60 atoms, 18 k-points, 6 steps) on 16 vCPUs (AMD EPYC), summing to 6.2 min.", "r²SCAN single point, 5 runs: from 54 s (6 atoms, 1,568 k-points) to 2.6 min (12 atoms, 714 k-points) on 4 vCPUs, summing to 10 min.", "r²SCAN single point, 5 runs: from 55 s (24 atoms, 84 k-points, cell with vacuum) to 1.8 min (60 atoms, 42 k-points, cell with vacuum) on 16 vCPUs, summing to 6.2 min.", "Together these used 5.0 vCPU-hours.", "These runs were for 5 cuts of its faces together."]}}